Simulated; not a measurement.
{"formula": "CsMnS2", "space_group": "C2/c", "property": "effective masses", "method": {"name": "r²SCAN+rVV10 without spin–orbit coupling or phonons, as the bare bands' conductivity masses, averaged over each edge's carriers at 300 K", "program": "The DFT code and BoltzTraP2 26.3.1", "known_error": "We have no test on magnets or on bands as narrow as its holes', whose masses depend strongly on the functional, and whose real carriers often hop as small polarons."}, "notes": ["A carrier's mass is the harmonic mean over directions.", "The distance to the next band is the least at one k-point, among the states within 0.1 eV of the edge.", "The moments are held in their order, which a real crystal may have lost at 300 K. Another order, even of nearly the same energy, can halve or double a heavy mass.", "Values are capped at 50 mₑ. A heavier mass is only rough, and the interpolation's noise can make it far too light.", "The remaining notes are on the crystal's structure and ground state.", "Without a U, the gap in r²SCAN+rVV10 of a compound with moments on an open d shell can be several times too narrow.", "r²SCAN+rVV10 can choose the wrong magnetic order, or give one to a crystal that really has none."], "caution": "Some of these results are doubtful; see the notes after them.", "values": {"electron_mass_mₑ": 1.2, "electron_masses_by_direction_mₑ": {"at 12° from c": 0.56, "at 12° from the normal to the bc plane": 1.9, "along b": 3.6}, "electron_density_of_states_mass_mₑ": 1.3, "effective_density_of_conduction_states_at_300_K_per_cm3": 3.7e+19, "distance_to_the_next_conduction_band_of_its_spin_eV": 0.1, "hole_mass_mₑ": 3.3, "hole_masses_by_direction_mₑ": {"along c": 1.1, "normal to the bc plane": 47, "along b": "over 50"}, "hole_density_of_states_mass_mₑ": 6.5, "effective_density_of_valence_states_at_300_K_per_cm3": 4.2e+20, "distance_to_the_next_valence_band_of_its_spin_eV": 0.0}, "structure": {"cell": {"a": 7.687, "b": 11.629, "c": 5.771, "beta": 111.24}, "sites": [["Cs", "4e", 0, 0.1543, 0.25], ["Mn", "4e", 0, 0.505, 0.25], ["S", "8f", 0.1997, 0.4169, 0.1026]], "relaxed_in": "r²SCAN+rVV10", "starting_structure": "a calculated one, made by putting other elements into a structure from the Materials Project or the Crystallography Open Database and relaxing it with the learned potential PET-OMat"}, "ground_state": {"method": "r²SCAN+rVV10", "program": "dft", "energy_above_hull_meV_per_atom": 39, "magnetic_order": "antiferromagnetic"}, "notes_on_the_results": {"notes": ["Holes: 1.14 mₑ along c, 46.9 normal to the bc plane and 64 along b, with a harmonic mean of 3.27. Their density-of-states mass, with all bands and valleys, is 6.54 mₑ. At the edge's own wavevector, the next band of its spin lies 0.07 eV lower. Among the states within 0.1 eV of the edge, that vertical distance falls to zero.", "The gap of these bands, 0.35 eV, is well under HSE06's, 1.21, but HSE06 can overstate the gaps of such compounds, so either may be the nearer.", "The real crystal may be a metal, without these band edges.", "The magnetic cell is twice as large as the crystal's primitive cell. That folds the bands, so the next band can be the same one, brought from another wavevector."]}, "run_times": {"this_property": ["r²SCAN+rVV10 single point with band energies, 5 runs (16 atoms, 90 k-points, spin-polarised): from 23 s (bands at 42 k-points) to 1.8 min (bands at 320 k-points) on 16 vCPUs (Intel Xeon), summing to 6.2 min.", "BoltzTraP2, band interpolation and Boltzmann transport (16 atoms, 12 bands, 536 irreducible k-points): 4 s on 4 vCPUs (AMD EPYC).", "Together these used 1.7 vCPU-hours."]}}